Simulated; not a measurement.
{"material": "amorphous SiO₂/largely crystalline HfO₂ with an oxide layer of 50% B and 50% Pa, at 3.6×10¹⁴ cations/cm²", "family": "thinner and thicker dipole layers between amorphous silica and largely crystalline hafnia", "design": {"dopant": "Pa", "codopant": "B", "share": 50, "cations": 4}, "added_cations_1e14_per_cm2": {"B": 1.81, "Pa": 1.81}, "method": "Learned potentials made this structure. NEP89 quenched the two films, and PET-MAD relaxed them, and then, with every mass set to 25 u, melted the middle of the stack at 5000 K, held it at 3200 K for 4.5 ps, cooled it to 1400 K in 9 ps and then to 100 K, and relaxed it. r²SCAN at 500 eV (PAW, Γ point, dipole correction) then relaxed it for up to 12 steps, towards 0.12 eV/Å. Atoms tagged 0 stayed where the potentials put them, and those tagged 2 moved as one body. The undoped stacks' and crystalline oxides' values were calculated beforehand in the DFT code, with the same PAW files. A threshold shift is the vacuum step of a blank, which is the same stack with a layer of HfO₂, less this stack's. The blank's layer has as many cations as this one. What HSE06 adds to the blank is taken from a blank with eight. No cell was tested for whether bonds still join the silica to the hafnia.", "check_against_measurements": "At this dose the method failed its check. With La, Al and Y, mean shifts from the blank were 0.165 V off, where predicting no shift gives 0.166, though the three came out in the measured order. From the stack with no layer, which wasn't the check's zero, they were 0.05 V off. The measured values were interpolated or scaled from other doses, and the other elements and quantities are unchecked at this one. No measured shift was compared for B. No measured shift was compared for Pa.", "limits": "There is no silicon channel, gate metal or fixed charge, and the layer was put at the interface by hand. The potentials have no explicit long-range electrostatics. PET-MAD's energies favour large dipoles more than r²SCAN's do, so it probably exaggerates differences between layers. The slab's free faces can set its gap. The melt's height is fixed by an assumed volume for each oxide, which the added thickness mostly repeats.", "note": "This is one small glass. Its step scatters from glass to glass by 0.6 to 1.2 V, depending on the layer, so only the mean of many is a prediction. A state's shares are as the DFT code divides it among the atoms, and another division would give other shares.", "zero_of_the_shifts": "The blank only adds HfO₂ to HfO₂, which should shift nothing, yet its vacuum step lies 0.21 ± 0.05 V from that of the stack with no layer, for an unknown cause. So the zero of these shifts is unsure by about that much, and those from the blank were mostly more negative than the measured ones.", "threshold_shift_of_all_cells_V": {"mean": -0.231, "standard_error": 0.065, "cells": 126, "mean_from_the_stack_with_no_layer": -0.014}, "r2SCAN": {"vacuum_step_hafnia_less_silica_eV": -1.742, "slab_gap_eV": 3.36, "highest_filled_state_shares": {"O": 0.92, "Si": 0.0, "Hf": 0.04, "Pa": 0.03, "B": 0.0}, "lowest_empty_state_shares": {"O": 0.09, "Si": 0.0, "Hf": 0.01, "Pa": 0.9, "B": 0.0}, "threshold_shift_V": -0.214, "largest_force_left_eV_per_angstrom": 0.093, "dopants": {"B": {"effective_coordination_number": 3.0, "oxygen_bond_angstrom": 1.366, "share_of_its_oxygens_on_Si": 0.67, "share_of_its_oxygens_on_Hf": 0.17}, "Pa": {"effective_coordination_number": 5.28, "oxygen_bond_angstrom": 2.168, "share_of_its_oxygens_on_Si": 0.18, "share_of_its_oxygens_on_Hf": 0.73}}, "Si_O_Si_bridges": 42, "oxygens_on_one_Si": 12, "O_O_bonds": 0}, "structure_from_the_learned_potentials": {"cell_angstrom": [10.5, 10.5, 28.0], "elements": "O O O O O Si O Si O O O O Si O Si O Si O Si O O O O Si O Si Si Si O Si O O O Si O Si Si O Si Si O O Si O O Si O Si O O O O O O O Si Si O O O O Si O O O O O O Si O O Si O O O O Hf O Hf Hf Hf Hf O O O O O O O Hf O O O O O O Hf O Hf Hf O O O O O O Hf O O O O Hf O Hf O O O Hf O Hf O O O O Hf O O O O O Hf Hf Hf O O Hf Hf O O Hf O Hf Hf Hf O O Pa B O O O O O B Pa O", "tags": "111010001010100110011111111010010001111111010010001100111010000001000010112111222221212221211121221211112122112121212222221122122212111112112112111111111111", "positions_angstrom": [[3.753, 1.949, 10.346], [2.498, 7.681, 9.97], [5.891, 5.848, 11.315], [7.817, 4.798, 8.107], [1.25, 5.509, 10.658], [1.522, 1.25, 6.356], [5.402, 3.393, 7.85], [4.64, 0.647, 6.487], [9.419, 1.822, 12.249], [2.52, 8.545, 5.536], [4.01, 4.753, 9.845], [1.077, 5.396, 6.837], [4.373, 0.642, 9.581], [9.558, 6.74, 8.068], [8.636, 4.002, 6.951], [9.641, 1.009, 9.635], [0.005, 6.194, 15.694], [3.071, 0.876, 6.242], [10.462, 2.067, 8.71], [6.267, 8.407, 11.447], [9.811, 8.821, 13.921], [7.728, 6.914, 9.835], [6.273, 10.442, 13.105], [2.035, 6.788, 11.234], [6.839, 9.623, 16.649], [0.595, 9.039, 12.935], [6.57, 9.979, 11.567], [1.106, 8.886, 6.254], [1.327, 5.846, 14.813], [4.436, 5.568, 5.855], [0.708, 10.421, 5.793], [0.627, 3.044, 9.862], [4.964, 9.688, 5.854], [10.241, 6.297, 6.649], [1.336, 2.779, 5.751], [7.79, 6.4, 14.065], [4.477, 5.132, 11.341], [8.113, 10.264, 11.271], [3.72, 2.422, 11.928], [9.505, 0.566, 11.216], [4.709, 3.708, 12.054], [9.318, 4.912, 10.145], [2.011, 4.146, 6.383], [1.101, 7.662, 12.213], [1.316, 8.785, 7.88], [4.153, 4.334, 8.335], [0.189, 10.085, 11.731], [5.995, 3.208, 6.326], [0.04, 7.7, 5.871], [4.352, 5.691, 7.476], [3.344, 6.121, 11.98], [9.212, 6.061, 14.72], [7.597, 3.036, 6.22], [9.241, 5.176, 5.981], [3.1, 10.142, 9.513], [0.186, 4.322, 10.741], [6.998, 6.99, 11.269], [9.753, 3.099, 7.692], [8.01, 6.765, 12.507], [5.626, 4.54, 5.461], [3.855, 8.33, 7.775], [4.02, 8.399, 6.145], [4.667, 7.1, 5.409], [5.421, 1.825, 5.722], [1.115, 1.322, 7.901], [5.615, 0.191, 10.499], [2.792, 3.655, 7.736], [5.012, 0.698, 8.072], [2.661, 8.774, 8.797], [3.067, 4.83, 5.341], [2.32, 2.885, 12.586], [8.626, 5.834, 9.037], [1.321, 10.178, 16.744], [2.298, 8.137, 18.62], [2.236, 1.934, 22.658], [5.757, 0.129, 18.931], [3.83, 9.38, 18.516], [5.372, 8.089, 18.436], [7.486, 8.332, 22.231], [2.234, 5.746, 21.136], [0.486, 8.333, 22.233], [0.486, 3.082, 22.233], [7.486, 6.859, 20.843], [3.81, 0.531, 17.259], [0.485, 9.584, 20.648], [7.6, 4.25, 16.804], [0.486, 1.61, 20.843], [5.737, 7.187, 22.657], [0.486, 4.333, 20.65], [0.717, 4.343, 18.476], [9.234, 9.626, 22.604], [1.871, 9.574, 13.796], [2.459, 2.939, 19.047], [7.661, 1.578, 17.692], [9.235, 1.934, 22.657], [10.359, 7.685, 16.446], [3.986, 8.332, 22.234], [7.485, 1.609, 20.843], [2.045, 1.731, 17.506], [5.735, 5.745, 21.135], [6.712, 5.237, 14.267], [0.105, 2.422, 17.717], [5.038, 5.718, 16.635], [9.181, 9.428, 18.304], [2.235, 7.185, 22.659], [9.396, 5.414, 19.079], [5.734, 0.496, 21.132], [9.235, 7.185, 22.658], [2.327, 3.892, 16.864], [2.264, 5.537, 18.979], [3.983, 4.332, 20.652], [7.537, 5.38, 18.372], [7.485, 9.583, 20.647], [7.219, 9.127, 18.587], [3.984, 9.582, 20.65], [10.086, 2.886, 14.332], [2.233, 9.627, 22.607], [2.235, 0.497, 21.134], [0.486, 6.86, 20.844], [9.236, 0.497, 21.132], [5.735, 1.936, 22.658], [5.735, 4.377, 22.609], [5.662, 5.311, 19.096], [7.228, 7.723, 14.926], [7.485, 3.081, 22.233], [3.986, 1.61, 20.844], [10.379, 4.975, 16.748], [3.985, 6.858, 20.847], [7.483, 4.332, 20.65], [2.232, 4.376, 22.61], [5.817, 1.102, 16.872], [9.236, 5.746, 21.134], [5.762, 4.086, 15.574], [2.041, 0.232, 19.055], [4.836, 0.383, 14.95], [2.861, 10.185, 15.36], [3.879, 4.36, 18.445], [9.235, 4.375, 22.606], [2.232, 1.684, 15.399], [8.885, 8.938, 15.667], [5.736, 9.627, 22.606], [0.724, 9.216, 18.382], [5.648, 7.59, 16.451], [3.986, 3.081, 22.234], [4.297, 1.211, 12.829], [5.009, 2.982, 17.316], [8.829, 2.343, 16.221], [5.176, 0.556, 13.63], [7.512, 7.226, 17.618], [10.39, 3.998, 12.315], [6.719, 2.243, 15.348], [4.007, 3.965, 14.641], [9.174, 0.381, 15.668], [9.949, 2.866, 12.955], [1.999, 3.767, 14.612], [3.943, 8.627, 16.273]]}, "structure_after_r2SCAN": {"cell_angstrom": [10.5, 10.5, 28.0], "elements": "O O O O O Si O Si O O O O Si O Si O Si O Si O O O O Si O Si Si Si O Si O O O Si O Si Si O Si Si O O Si O O Si O Si O O O O O O O Si Si O O O O Si O O O O O O Si O O Si O O O O Hf O Hf Hf Hf Hf O O O O O O O Hf O O O O O O Hf O Hf Hf O O O O O O Hf O O O O Hf O Hf O O O Hf O Hf O O O O Hf O O O O O Hf Hf Hf O O Hf Hf O O Hf O Hf Hf Hf O O Pa B O O O O O B Pa O", "tags": "111010001010100110011111111010010001111111010010001100111010000001000010112111222221212221211121221211112122112121212222221122122212111112112112111111111111", "positions_angstrom": [[3.833, 1.932, 10.316], [2.516, 7.657, 9.95], [5.956, 5.773, 11.315], [7.817, 4.798, 8.107], [1.348, 5.408, 10.636], [1.522, 1.25, 6.356], [5.402, 3.393, 7.85], [4.64, 0.647, 6.487], [9.438, 1.718, 12.166], [2.52, 8.545, 5.536], [4.029, 4.742, 9.845], [1.077, 5.396, 6.837], [4.389, 0.598, 9.567], [9.558, 6.74, 8.068], [8.636, 4.002, 6.951], [9.64, 0.972, 9.58], [0.151, 6.003, 15.584], [3.071, 0.876, 6.242], [10.462, 2.067, 8.71], [6.299, 8.326, 11.533], [9.912, 8.697, 13.886], [7.698, 6.917, 9.786], [6.391, 10.477, 13.005], [2.084, 6.724, 11.19], [6.911, 9.393, 16.48], [0.629, 8.926, 12.837], [6.62, 9.899, 11.505], [1.106, 8.886, 6.254], [1.495, 5.659, 14.734], [4.436, 5.568, 5.855], [0.708, 10.421, 5.793], [0.628, 3.016, 9.859], [4.964, 9.688, 5.854], [10.241, 6.297, 6.649], [1.336, 2.779, 5.751], [7.938, 6.224, 13.941], [4.522, 5.107, 11.329], [8.15, 10.144, 11.143], [3.78, 2.383, 11.889], [9.529, 0.465, 11.132], [4.744, 3.68, 12.038], [9.354, 4.948, 10.15], [2.011, 4.146, 6.383], [1.072, 7.522, 12.147], [1.316, 8.785, 7.88], [4.153, 4.334, 8.335], [0.207, 9.975, 11.642], [5.995, 3.208, 6.326], [0.04, 7.7, 5.871], [4.352, 5.691, 7.476], [3.417, 6.133, 11.954], [9.375, 5.929, 14.583], [7.597, 3.036, 6.22], [9.241, 5.176, 5.981], [3.083, 10.142, 9.517], [0.206, 4.301, 10.723], [7.04, 6.933, 11.251], [9.753, 3.099, 7.692], [8.137, 6.644, 12.398], [5.626, 4.54, 5.461], [3.855, 8.33, 7.775], [4.02, 8.399, 6.145], [4.667, 7.1, 5.409], [5.421, 1.825, 5.722], [1.115, 1.322, 7.901], [5.618, 0.053, 10.447], [2.792, 3.655, 7.736], [5.012, 0.698, 8.072], [2.661, 8.774, 8.797], [3.067, 4.83, 5.341], [2.358, 2.796, 12.532], [8.626, 5.834, 9.037], [1.413, 9.884, 16.567], [2.398, 7.817, 18.408], [2.306, 1.576, 22.486], [5.821, -0.143, 18.774], [3.898, 9.093, 18.327], [5.472, 7.834, 18.245], [7.555, 7.973, 22.059], [2.304, 5.387, 20.964], [0.555, 7.974, 22.062], [0.556, 2.723, 22.061], [7.556, 6.5, 20.671], [3.879, 0.295, 17.125], [0.554, 9.225, 20.477], [7.691, 4.024, 16.656], [0.556, 1.252, 20.672], [5.806, 6.828, 22.485], [0.556, 3.975, 20.479], [0.77, 4.048, 18.322], [9.303, 9.267, 22.433], [1.967, 9.451, 13.602], [2.522, 2.61, 18.919], [7.72, 1.322, 17.546], [9.304, 1.576, 22.485], [10.516, 7.455, 16.382], [4.056, 7.973, 22.062], [7.554, 1.25, 20.671], [2.087, 1.418, 17.387], [5.804, 5.387, 20.963], [6.904, 5.009, 14.116], [0.157, 2.161, 17.56], [5.213, 5.52, 16.421], [9.25, 9.157, 17.998], [2.305, 6.826, 22.488], [9.452, 5.087, 18.898], [5.804, 0.138, 20.961], [9.305, 6.826, 22.487], [2.405, 3.595, 16.763], [2.329, 5.22, 18.829], [4.053, 3.973, 20.48], [7.585, 5.161, 18.202], [7.554, 9.224, 20.476], [7.285, 8.882, 18.414], [4.053, 9.223, 20.478], [10.19, 2.698, 14.238], [2.302, 9.268, 22.436], [2.304, 0.138, 20.962], [0.555, 6.501, 20.672], [9.305, 0.138, 20.96], [5.805, 1.577, 22.486], [5.804, 4.019, 22.438], [5.718, 5.022, 18.919], [7.35, 7.524, 14.8], [7.555, 2.722, 22.062], [4.055, 1.251, 20.672], [10.504, 4.718, 16.564], [4.055, 6.5, 20.675], [7.553, 3.974, 20.478], [2.302, 4.018, 22.438], [5.877, 0.887, 16.73], [9.305, 5.387, 20.963], [5.86, 3.887, 15.392], [2.099, -0.107, 18.884], [4.909, 0.223, 14.834], [2.945, 9.978, 15.192], [3.938, 4.033, 18.324], [9.304, 4.016, 22.435], [2.277, 1.452, 15.285], [8.974, 8.754, 15.633], [5.805, 9.268, 22.435], [0.806, 8.857, 18.168], [5.746, 7.403, 16.249], [4.055, 2.722, 22.063], [4.359, 1.164, 12.772], [5.096, 2.757, 17.152], [8.891, 2.139, 16.101], [5.26, 0.5, 13.538], [7.625, 7.001, 17.448], [10.4, 3.908, 12.276], [6.816, 2.028, 15.214], [4.068, 3.697, 14.57], [9.208, 0.202, 15.538], [9.999, 2.74, 12.869], [2.044, 3.546, 14.577], [4.036, 8.424, 16.102]]}, "run_times": ["melt and quench of 2 cells with the learned potential PET-MAD, 64 runs (156 atoms): 2,902 to 4,770 s each on 4 vCPUs (AMD EPYC).", "r²SCAN relaxation, 127 runs (156 atoms): 248 to 3,036 s each on 16 vCPUs (AMD EPYC, Intel Xeon).", "HSE06 single point, 4 runs (156 atoms): 382 to 562 s each on 16 vCPUs (AMD EPYC)."]}